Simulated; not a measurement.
{"formula": "La2PtCu3", "space_group": "Pmm2", "property": "Bader charges", "method": {"name": "r²SCAN, with Bader's analysis of the density", "program": "our DFT code", "known_error": "In our tests on over 100 crystals, our DFT code's and VASP's mean charges of an element differed by 0.01 e in the median, and by about 0.3 e at most, in perchlorates, where our DFT code's match a calculation with all the electrons."}, "notes": ["Sites are numbered by element in the order of the structure's list, and are given only where an element's atoms differ by 0.05 e or more.", "A Bader charge is not an oxidation state: in a salt it's usually smaller, and in an alloy it also counts how the atoms share the space.", "Our own script averages the atoms' charges, and gives any maximum of the density on a bond between two like atoms of a non-metal or metalloid to those atoms.", "Electrons between the atoms, as in an electride, count as an atom's unless the density has a maximum there.", "The values leave out spin–orbit coupling."], "structure": {"cell": {"a": 3.913, "b": 4.287, "c": 7.569}, "sites": [["La", "1a", 0, 0, 0], ["La", "1b", 0, 0.5, 0.4867], ["Pt", "1c", 0.5, 0, 0.3323], ["Cu", "1c", 0.5, 0, 0.6712], ["Cu", "1d", 0.5, 0.5, 0.1469], ["Cu", "1d", 0.5, 0.5, 0.8259]], "relaxed_in": "r²SCAN", "starting_structure": "a calculated one from the Alexandria database"}, "values": {"mean_charges_e": {"La": 1.53, "Pt": -1.38, "Cu": -0.56}, "charges_of_unlike_sites_e": {"La1": 1.5, "La2": 1.55, "Cu1": -0.55, "Cu2": -0.45, "Cu3": -0.67}, "mean_basin_volumes_Å3": {"La": 22.0, "Pt": 26.2, "Cu": 18.9}}, "ground_state": {"method": "r²SCAN", "program": "our DFT code", "energy_above_hull_meV_per_atom": 29, "magnetic_order": "none"}, "run_times": {"this_property": ["Our DFT code, r²SCAN single point with Bader charges (6 atoms, 700 k-points): 67 s on 4 vCPUs (AMD EPYC)."]}}